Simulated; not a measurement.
{"formula": "K3AlTe3", "space_group": "P2_1/c", "property": "band gap", "method": {"name": "HSE06, without phonons or spin–orbit coupling, but for the values that name the coupling", "program": "dft", "known_error": "In our tests on 150 semiconductors to which it gave 1 to 4 eV, HSE06 missed the measured gap by 0.3 eV on average, and was up to about 1 eV too narrow in ionic ones."}, "notes": ["HSE06's band edges were sought on its k-mesh, at points where the ground state's bands lie at or near their edges, and where its own levels pointed to a narrower gap. So a place that symmetry doesn't fix is usually taken from those bands, and is only rough.", "The change that spin–orbit coupling makes to the gap is from HSE06 made self-consistent with it.", "In our tests on 16 gaps under 4 eV, HSE06 with the coupling was 0.2 eV narrower than measured on average, and it can be 1 eV narrower in an ionic crystal.", "Coordinates of k are in the reciprocal axes of the conventional cell."], "structure": {"cell": {"a": 8.586, "b": 13.561, "c": 11.178, "beta": 127.41}, "sites": [["K", "4e", 0.1342, 0.1161, 0.4762], ["K", "4e", 0.1623, 0.0937, 0.8965], ["K", "4e", 0.3761, 0.6855, 0.5849], ["Al", "4e", 0.4357, 0.0639, 0.3369], ["Te", "4e", 0.1416, 0.1857, 0.1838], ["Te", "4e", 0.3366, 0.6133, 0.87], ["Te", "4e", 0.3661, 0.5574, 0.2677]], "relaxed_in": "r²SCAN+rVV10", "starting_structure": "a calculated one from the Materials Project"}, "values": {"band_gap_eV": 2.98, "gap_type": "indirect", "valence_top_at": "near k = (0.54, 0, −0.3)", "conduction_bottom_at": "Γ", "least_direct_gap_eV": 3.12, "least_direct_gap_at": "near k = (0.29, 0, −0.24)", "band_gap_with_spin_orbit_eV": 2.9, "least_direct_gap_with_spin_orbit_eV": 2.95}, "ground_state": {"method": "r²SCAN+rVV10", "program": "dft", "energy_above_hull_meV_per_atom": 0, "band_gap_eV": 2.57, "band_gap_with_spin_orbit_eV": 2.51, "magnetic_order": "none"}, "run_times": {"this_property": ["HSE06 single point with band energies, 2 runs (28 atoms): 25 s (4 k-points, bands at 2 k-points) and 34 s (6 k-points, bands at 8 k-points) on 32 vCPUs (AMD EPYC).", "HSE06+SOC single point with band energies (28 atoms, 4 k-points, bands at 2 k-points): 2.3 min on 32 vCPUs (AMD EPYC).", "Together these used 1.7 vCPU-hours."]}}